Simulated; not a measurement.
{"material": "amorphous Si₉₄Mg₆ oxide", "nominal_atomic_percent": {"Mg": 2.04, "O": 65.99, "Si": 31.97}, "how_its_cells_were_made": "The learned potential PET-MAD-S 1.6 cooled 6 melts of about 100 atoms (starting temperature 4000 to 4500 K) at 88 to 99 K/ps, with its pressure corrected to DFT's, to 45% of their starting temperature, and then to 300 K in a few ps. VASP, in r²SCAN+rVV10 without spin, then relaxed each glass's atoms and volume at 0 K. Springs kept the hot anions from pairing. So fast a quench leaves more disorder than a real glass has, and the composition may really crystallise or unmix.", "cell": "Number 5 of 6. One cell's values scatter about the glass's.", "atoms_in_the_cell": {"Mg": 2, "O": 66, "Si": 32}, "structure": {"method": "A learned potential's quench, last relaxed in r²SCAN+rVV10 by our DFT code.", "cubic_cell_side_angstrom": 11.567, "positions_angstrom": {"Mg": [[4.74, 11.23, 5.58], [6.74, 11.27, 11.18]], "O": [[10.74, 7.5, 4.98], [6.09, 4.93, 4.94], [9.32, 2.21, 2.42], [2.35, 0.88, 11.13], [0.61, 10.78, 0.94], [1.49, 7.94, 6.4], [5.61, 7.31, 0.83], [10.37, 0.26, 5.12], [9.49, 6.86, 7.09], [1.54, 7.46, 3.88], [7.03, 0.73, 9.21], [4.04, 2.71, 0.06], [4.37, 4.65, 6.93], [3.87, 3.6, 4.61], [0.47, 8.01, 10.91], [3.92, 4.29, 9.5], [2.16, 8.45, 8.94], [4.51, 1.22, 9.52], [10.39, 10.38, 2.86], [0.78, 0.4, 3.49], [8.9, 1.06, 7.14], [8.31, 6.29, 4.91], [8.39, 8.78, 5.24], [6.87, 8.54, 2.93], [0.18, 6.88, 8.36], [9.37, 7.22, 10.45], [3.09, 7.39, 11.23], [8.63, 4.97, 11.45], [2.47, 9.86, 11.03], [3.44, 6.93, 2.25], [2.06, 4.92, 3.22], [7.34, 3.83, 1.89], [6.11, 3.02, 8.28], [11.37, 2.11, 6.9], [10.04, 5.14, 9.08], [6.95, 9.59, 0.39], [5.36, 0.73, 7.04], [9.55, 0.4, 9.57], [3.73, 6.19, 4.8], [4.18, 5.21, 0.42], [1.97, 3.6, 7.71], [1.27, 3.39, 5.17], [9.92, 0.27, 0.66], [4.83, 0.16, 0.29], [3.15, 0.28, 4.75], [7.52, 5.34, 9.16], [8.38, 2.39, 11.52], [10.27, 9.41, 9.44], [4.68, 9.48, 1.72], [5.83, 9.71, 5.16], [0.48, 11.27, 9.94], [2.64, 6.12, 8.03], [7.48, 0.58, 1.43], [11.01, 11.14, 7.55], [10.06, 9.2, 0.5], [8.56, 2.89, 8.9], [6.22, 3.88, 11.01], [7.07, 1.86, 3.69], [8.51, 3.88, 4.34], [2.92, 11.46, 2.11], [2.37, 2.26, 3.01], [0.47, 9.74, 4.83], [7.74, 10.85, 3.77], [11.3, 4.77, 6.81], [5.37, 0.13, 2.88], [7.87, 4.37, 6.8]], "Si": [[10.44, 0.8, 6.63], [2.37, 3.52, 3.99], [2.36, 0.69, 3.45], [10.45, 8.4, 10.7], [0.65, 8.16, 5.03], [8.52, 1.29, 8.7], [3.22, 4.62, 8.06], [6.15, 8.73, 1.47], [7.46, 3.94, 8.29], [0.7, 3.45, 6.67], [4.53, 4.87, 5.34], [8.87, 5.73, 10.04], [1.46, 11.11, 11.19], [8.05, 3.0, 3.11], [4.4, 11.03, 1.77], [5.67, 1.43, 8.39], [11.28, 10.96, 4.1], [8.89, 1.38, 1.1], [2.7, 6.38, 3.55], [9.23, 7.43, 5.57], [7.6, 3.81, 0.29], [7.14, 9.4, 4.33], [4.59, 4.07, 10.97], [10.62, 5.89, 7.77], [3.89, 1.25, 11.0], [6.94, 0.41, 3.0], [1.64, 7.35, 7.88], [4.09, 6.77, 0.79], [7.66, 4.88, 5.29], [10.63, 10.5, 1.27], [2.03, 8.38, 10.56], [10.72, 10.92, 9.12]]}}, "density": {"method": "The volume that VASP's r²SCAN+rVV10 gave after the learned potential's quench.", "known_error": "It was 4% from the measured density (root mean square) in 45 oxide glasses and dense films.", "g_per_cm3": 2.15}, "thermal_conductivity": {"method": "Calculated by the harmonic theory of Allen and Feldman, in r²SCAN+rVV10 without spin, by our plane-wave PAW DFT code. That relaxed the cell's atoms again at its volume, to 0.003 eV/Å, and found its force constants by perturbation theory, at 500 eV and Γ. They were interpolated to 4×4×4 wavevectors, with the long-ranged forces of the Born charges. A mode's diffusivity sums its couplings to the others by the heat flux, and we gave that sum's delta function a Gaussian's standard deviation of 1.5 meV, which is four spacings of the lower half of the modes. The modes have Bose–Einstein statistics, and the structure is frozen at every temperature. Anharmonicity, the long free paths of sound waves, any electrons' heat and a film's interfaces are left out.", "known_error": "It usually reads low, and it failed its check on films. For about 55 bulk oxide glasses at room temperature, it gave a median 0.8 of the measured value, and 0.65 to 1.1 for eight in ten. About a quarter of those were measured as diffusivities, which we multiplied by our own heat capacities. For 19 oxide and nitride films the median was 0.8 too, but that range was 0.5 to 1.6, and it predicted the changes between one laboratory's films no better than assuming none. In–Zn and In–Ga–Zn oxides read 0.45 to 0.75, and no oxide of Hf or Zr could be checked. Other temperatures are nearly unchecked, and the cold values can be much lower still, as Si₃N₄'s was at 100 K.", "at_300_k_w_per_m_k": 0.871, "along_x_y_and_z_at_300_k_w_per_m_k": [0.823, 0.965, 0.824], "by_temperature_w_per_m_k": {"100 K": 0.439, "150 K": 0.606, "200 K": 0.722, "250 K": 0.807, "300 K": 0.871, "400 K": 0.959, "500 K": 1.02, "600 K": 1.05}}, "dielectric_response": {"method": "Perturbation theory in r²SCAN+rVV10 by our DFT code, on a shifted 2×2×2 mesh, with the ions' part from the harmonic modes at Γ. One soft mode can dominate that part in a cell.", "known_error": "These weren't themselves checked against measurements. In 356 oxide cells both constants were a median 2% above those of a method in VASP, whose static constant erred by about 25% against measured oxides. That one was 1.6 to 1.8 times too high for five of nine films with much La or Zr, and only 0.4 to 0.6 of the four highest measured constants, those of Nb₂O₅, SrTa₂O₆, LaLuO₃ and a bismuth borate.", "electronic_dielectric_constant": 2.11, "static_dielectric_constant": 3.83, "mean_born_charges_e": {"Mg": 1.98, "O": -1.6, "Si": 3.18}}, "run_times": ["r²SCAN+rVV10 relaxation, perturbation theory with a field and Allen–Feldman sums in our DFT code (100 atoms): 620 s on 16 vCPUs (AMD EPYC)."]}